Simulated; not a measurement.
{"formula": "CsGdHgSe3", "space_group": "Cmcm", "property": "a calculation that gave no result", "of": {"calculation": "magnetocrystalline anisotropy", "settings": {"functional": "r2SCAN", "self-consistent": true}}, "method": {"name": "magnetocrystalline anisotropy, for the crystal as relaxed in r²SCAN+rVV10", "program": "dft"}, "notes": ["The remaining notes are on the crystal's structure and ground state.", "The gap in r²SCAN+rVV10 is typically 20 to 30% too narrow, by our tests.", "r²SCAN+rVV10 can choose the wrong magnetic order, or give one to a crystal that really has none."], "structure": {"cell": {"a": 4.27, "b": 15.812, "c": 11.096}, "sites": [["Cs", "4c", 0, 0.2564, 0.25], ["Gd", "4a", 0, 0, 0], ["Hg", "4c", 0, 0.5479, 0.25], ["Se", "4c", 0, 0.9395, 0.25], ["Se", "8f", 0, 0.3768, 0.5421]], "relaxed_in": "r²SCAN+rVV10", "starting_structure": "a measured one from the Crystallography Open Database"}, "ground_state": {"method": "r²SCAN+rVV10", "program": "dft", "energy_above_hull_meV_per_atom": 0, "magnetic_order": "antiferromagnetic"}, "notes_on_the_results": {"notes": ["The anisotropy is not settled, since the spins' response to spin–orbit coupling comes out unstable. An unstable response may be the method's fault, or the calculated collinear order may be no minimum."]}, "run_times": {"this_calculation": ["r²SCAN single point with force-theorem magnetic anisotropy, stopped by an error, 3 runs (24 atoms, 12 k-points, spin-polarised): 2.0 to 3.0 min each on 16 vCPUs (AMD EPYC), summing to 7.5 min."]}}